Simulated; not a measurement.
{"material": "amorphous ZnSnO₃", "defect": "interstitial Na", "method": "These results are calculated by density functional theory, in the hybrid HSE06 unless a key names another functional. The film is modelled by 6 periodic cells, with no surface, which were chosen from 8 for a low energy and a wide gap. First the learned potential PET-MAD-S 1.6 quenched them from the melt at about 60 K/ps, with springs to keep hot anions from pairing. r²SCAN then aged each by keeping whichever of over 100 local disturbances lowered it, and r²SCAN+rVV10 relaxed it to zero stress. Plain r²SCAN then relaxed its atoms once more. Each site is a random hollow of a cell. The film only relaxes about the defect, and isn't melted or annealed with it, so an impurity that was there during growth may be bonded otherwise. The search can move the defect by a bond or more, and to another place at each charge. Our plane-wave PAW DFT code relaxed each charge at fixed volume and spin, first in r²SCAN (500 eV) from distorted starts and from the neighbouring charges' structures, and then in HSE06 (450 eV) from the best of those, at the k-point (¼, ¼, ¼), with Γ too for the band edges. Spin–orbit coupling and zero-point motion are left out. Charged cells have Kumagai and Oba's correction, and vertical levels that of Gake et al., both in our own code, with the film's dielectric constants from perturbation theory in r²SCAN, at Γ in one to three of its cells.", "known_error": "In our tests, mostly on vacancies, H and main-group guests in oxides and nitrides, a site's thermodynamic level in HSE06 moved by 0.05 eV in VASP at the same structures (root mean square), by 0.2 in a cell four times as large, and by 0.2 with 60% more starts, which moved a mean of six sites by 0.1. Most hardly moved, and a few by 1 eV or more. Those starts moved HSE06's vertical levels by 0.4 eV, and formation energies in both HSE06 and r²SCAN by 0.2, apart from two sites in Si₃N₄. Where we compared them, HSE06's gaps of such cells lay from about 1.5 eV under measured ones (SiO₂ and AlN) to about 1 over (Nb₂O₅), so whether a level near an edge is in a real film's gap isn't settled.", "check_against_measurements": "In HSE06, eleven vertical levels in amorphous oxides were 0.9 eV from measured absorption, photoemission and detrapping energies (root mean square), which misses our bar of 0.6, though an absorption also has the attraction that these leave out. The error in a change was 1.2 eV, against 2.1 for predicting none. HSE06's thermodynamic levels in two silicate glasses failed against redox potentials in melts: under 80% of pairs were in order, and changes were worse than predicting none. A melt compensates each charge and these cells don't, and the errors follow the defect's charge, by about 1 eV for each unit.", "definitions": "A level is the Fermi level at which two relaxed charges are equal in energy, whatever barrier lies between them. A vertical level keeps the atoms of its first charge, and has no attraction between electron and hole. Each method's edges are its own highest filled and lowest empty levels of the same cell with nothing added. They can be tail states, and they and the film's own traps can lie on the miscoordinated atoms that a fast quench leaves. U is the level at which a charge gains an electron less that at which it loses one. It is given only at sites where every carrier is on or beside the defect, and the spin on the Na changes in both steps with no bond between anions made or broken, so its mean needn't be the difference of the mean levels. A carrier counts as spread if under about half of it lies in a sphere of 15 atoms' volume. So small a cell can't hold a shallow, hydrogen-like state. A state with no unpaired electron is spin-restricted. Each method has its own state of each charge, which is the lowest that it found, except that one with a spread carrier has to be 0.7 eV lower to count, and one with a carrier trapped elsewhere 0.5 eV. Charges that weren't tried can be lower, as the film itself can trap further carriers. A bond is any contact within 0.45 Å of the covalent radii's sum that no third atom bridges at over 80°. Formation energies have the Fermi level at the method's own valence edge, and exchange atoms with bcc Na. They leave out what the glass itself gained, where undoing the defect shows a gain. If the Na held all the change, its formal valence would be the charge. An atom's spin or share is that in its Voronoi cell.", "charges_tried": ["+1", "0"], "site": "4 of 6", "place_angstrom": [8.11, 5.35, 2.79], "the_host_cells_atoms_by_number_of_bonds_in_r2scan": {"O": {"2": 1, "3": 41, "4": 21}, "Sn": {"5": 6, "6": 15}, "Zn": {"3": 2, "4": 13, "5": 5, "6": 1}}, "structure_before_relaxing_made_from_the_r2scan_host": {"lattice_angstrom": [[10.878, 0.006, -0.156], [0.005, 10.866, -0.196], [-0.155, -0.196, 11.021]], "positions_angstrom": {"O1": [0.79, 6.66, 10.83], "O2": [1.73, 5.79, 3.19], "O3": [7.21, 0.14, 10.57], "O4": [5.81, 7.88, 1.13], "O5": [3.27, 4.72, 0.95], "O6": [8.1, 3.41, 1.06], "O7": [7.41, 4.2, 3.84], "O8": [0.83, 9.95, 6.44], "O9": [6.06, 5.36, 0.5], "O10": [10.7, 8.04, 2.7], "O11": [5.82, 1.5, 4.81], "O12": [10.4, 9.46, -0.04], "O13": [7.5, 3.48, 9.47], "O14": [6.75, 4.44, 6.76], "O15": [9.87, 5.52, 4.72], "O16": [2.96, 7.8, 2.01], "O17": [8.99, 9.56, 7.73], "O18": [9.81, 4.6, 7.81], "O19": [7.84, 8.43, 10.53], "O20": [10.19, 10.76, 4.23], "O21": [3.3, 8.38, 7.54], "O22": [1.54, 9.89, 9.2], "O23": [3.86, 0.44, 8.86], "O24": [8.97, 5.85, 9.97], "O25": [3.76, -0.02, 6.11], "O26": [9.73, 0.83, 9.32], "O27": [2.49, 2.2, 0.4], "O28": [3.95, 6.12, 5.53], "O29": [7.35, 7.23, 4.54], "O30": [10.14, 4.3, 2.32], "O31": [4.91, 6.12, 2.88], "O32": [1.84, 1.92, 5.36], "O33": [6.5, 1.12, 7.86], "O34": [8.63, 6.58, 1.6], "O35": [1.5, 3.01, 2.9], "O36": [5.41, 2.82, 1.73], "O37": [4.01, 3.56, 3.97], "O38": [3.8, 2.98, 6.84], "O39": [7.75, 9.29, 2.17], "O40": [5.23, 10.65, 1.62], "O41": [3.5, 1.09, 3.16], "O42": [1.72, 4.1, 8.83], "O43": [4.67, 3.0, 9.84], "O44": [4.52, 8.79, 3.88], "O45": [7.25, 10.03, 5.17], "O46": [1.22, 1.34, 7.93], "O47": [6.4, 6.35, 9.11], "O48": [6.02, 8.67, 7.16], "O49": [8.35, 6.66, 7.02], "O50": [9.0, 1.54, 6.76], "O51": [5.23, 9.17, 9.79], "O52": [10.28, 2.73, 4.35], "O53": [3.89, 5.8, 8.02], "O54": [3.52, 7.13, 10.26], "O55": [10.76, 1.19, 1.8], "O56": [1.66, 10.2, 3.4], "O57": [9.75, 8.15, 5.33], "O58": [1.45, 4.71, 5.99], "O59": [1.88, 7.72, 5.15], "O60": [2.55, 10.08, 0.68], "O61": [0.76, 6.72, 7.92], "O62": [7.9, 1.26, 2.95], "O63": [10.71, 3.93, 10.73], "Sn64": [6.34, 3.48, 0.01], "Sn65": [9.3, 4.96, 0.64], "Sn66": [7.91, 8.45, 6.25], "Sn67": [0.55, 4.47, 4.11], "Sn68": [7.85, 5.16, 8.32], "Sn69": [3.32, 6.93, 3.86], "Sn70": [8.88, 9.98, 9.74], "Sn71": [2.45, 6.61, 6.84], "Sn72": [6.51, 9.68, 0.46], "Sn73": [4.84, 7.52, 8.68], "Sn74": [3.37, 2.98, 2.11], "Sn75": [4.36, 6.45, 0.9], "Sn76": [10.35, 0.28, 7.44], "Sn77": [3.89, 1.79, 5.08], "Sn78": [1.74, 3.07, 7.1], "Sn79": [3.5, 9.91, 2.43], "Sn80": [8.72, 3.0, 3.04], "Sn81": [0.16, 5.34, 9.41], "Sn82": [0.42, 9.03, 4.6], "Sn83": [2.56, 10.3, 7.49], "Sn84": [0.66, 1.23, 3.84], "Zn85": [7.7, 5.4, 5.32], "Zn86": [4.86, 2.05, 8.22], "Zn87": [1.83, 8.23, 10.15], "Zn88": [8.21, 1.94, 8.58], "Zn89": [8.4, 10.45, 3.55], "Zn90": [10.22, 6.28, 6.47], "Zn91": [2.9, 3.63, 10.24], "Zn92": [9.32, 8.44, 1.23], "Zn93": [9.17, 6.95, 3.56], "Zn94": [4.89, 4.78, 6.7], "Zn95": [0.6, 2.69, 0.96], "Zn96": [7.25, 1.08, 6.02], "Zn97": [5.64, 4.38, 3.31], "Zn98": [5.23, 9.6, 5.56], "Zn99": [7.25, 6.86, -0.06], "Zn100": [0.74, 10.53, 1.01], "Zn101": [2.76, 0.31, 10.47], "Zn102": [5.98, 1.25, 2.86], "Zn103": [1.1, 6.97, 1.72], "Zn104": [6.34, 7.88, 3.04], "Zn105": [5.85, 10.46, 8.57], "Na106": [8.11, 5.35, 2.79]}}, "gap_in_hse06_ev": 2.5, "gap_in_r2scan_ev": 1.29, "levels": [{"charges": "+1/0", "above_valence_edge_in_hse06_ev": null, "below_conduction_edge_in_hse06_ev": null, "notes_on_hse06": ["Here there is no value, as a carrier is spread over the cell at charge 0."]}], "states_in_hse06": [{"charge": "+1", "unpaired_electrons": 0, "lowest_of_the_charges_tried_at_fermi_levels": "throughout the gap", "formation_energy_in_r2scan_ev": -2.73, "correction_included_in_hse06_ev": 0.2, "bonds_of_the_added_Na": "O at 2.16, O at 2.19, O at 2.27, O at 2.29, O at 2.31, O at 2.34 Å", "unpaired_electrons_tried_in_either_method": [0], "starts": {"HSE06": 1, "r²SCAN": 6}, "largest_force_ev_per_angstrom": 0.009, "relaxed_positions_of_atoms_that_moved_over_0.15_angstrom": {"O4": [5.89, 7.85, 1.28], "O31": [4.8, 5.89, 2.89], "O34": [8.84, 6.59, 1.59], "O37": [3.87, 3.52, 4.03], "O39": [7.85, 9.4, 2.14], "O40": [5.3, 10.5, 1.78], "O45": [7.3, 9.97, 4.99], "O56": [1.72, 10.24, 3.53], "Zn89": [8.56, 10.58, 3.51], "Zn93": [9.32, 7.05, 3.6], "Zn96": [7.12, 0.94, 5.99], "Zn97": [5.56, 4.14, 3.61], "Zn98": [4.73, 9.22, 5.87], "Zn99": [7.3, 6.85, -0.23], "Zn104": [6.43, 8.65, 3.37], "Na106": [6.94, 6.14, 2.5]}}, {"charge": "0", "unpaired_electrons": 1, "carriers": "some spread over the cell", "bonds_of_the_added_Na": "O at 2.15, O at 2.18, O at 2.27, O at 2.30, O at 2.31, O at 2.34 Å", "atoms_with_most_spin": [{"atom": "Sn78", "spin": 0.05, "from_the_added_atom_angstrom": 7.6, "bonds": "O at 2.00, O at 2.00, O at 2.01, O at 2.07, O at 2.09 Å"}], "unpaired_electrons_tried_in_either_method": [1], "starts": {"HSE06": 2, "r²SCAN": 13}, "largest_force_ev_per_angstrom": 0.008, "relaxed_positions_of_atoms_that_moved_over_0.15_angstrom": {"O4": [5.9, 7.84, 1.27], "O11": [5.79, 1.66, 4.8], "O31": [4.8, 5.88, 2.88], "O34": [8.83, 6.6, 1.58], "O37": [3.86, 3.52, 4.03], "O39": [7.86, 9.4, 2.13], "O40": [5.3, 10.5, 1.78], "O45": [7.29, 9.97, 4.99], "Zn89": [8.56, 10.58, 3.5], "Zn93": [9.32, 7.05, 3.6], "Zn96": [7.12, 0.94, 5.98], "Zn97": [5.56, 4.14, 3.62], "Zn98": [4.72, 9.21, 5.87], "Zn99": [7.3, 6.85, -0.23], "Zn104": [6.43, 8.66, 3.37], "Na106": [6.93, 6.13, 2.5]}}]}